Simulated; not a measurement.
{"formula": "VRuBi", "space_group": "P4/nmm", "property": "magnetic ground state among collinear orders", "method": {"name": "r²SCAN+rVV10", "program": "dft", "known_error": "On metals of V to Ni other than oxides and halides in our tests, it told rightly whether a magnet has a net moment or is an antiferromagnet in 82 of 96, made strong magnets' net moments 14% too large on average, and gave moments to 13 of 22 that have no magnetic order. Its competing phases and elements may have used any of our builds. Put on one zero, their energies agreed within 0.13 meV per atom in nine of ten, but about one magnetic run in fifty ended in another state."}, "notes": ["The values leave out spin–orbit coupling."], "structure": {"origin_choice": 2, "cell": {"a": 3.08, "c": 11.66}, "sites": [["V", "2c", 0.25, 0.25, 0.0641], ["Ru", "2c", 0.25, 0.25, 0.8191], ["Bi", "2c", 0.25, 0.25, 0.3488]], "relaxed_in": "r²SCAN+rVV10", "starting_structure": "a calculated one from the Alexandria database"}, "values": {"magnetic_order": "none", "kind_of_order_is_decided_in_this_method": true, "net_moment_μB_per_formula_unit": 0.0}, "ground_state": {"method": "r²SCAN+rVV10", "program": "dft", "energy_above_hull_meV_per_atom": 115}, "notes_on_the_results": {"notes": ["No lower state came from starting with parallel or opposed spins."]}}